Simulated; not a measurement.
{"formula": "CsCOF3", "space_group": "P2_1/c", "property": "Seebeck coefficient against doping and temperature", "of": {"carriers": "holes"}, "method": {"name": "Boltzmann equation at a constant relaxation time, on r²SCAN's bands with spin–orbit coupling", "program": "The DFT code and BoltzTraP2 26.3.1", "known_error": "In our only tests with gaps over 1 eV in r²SCAN, on three oxides and TiCoSb, whose gaps reach 2.2 eV, it fell short of all 14 measured coefficients, typically by a third. Our checks add no k-points between the lines that a note describes, so a value can occasionally be off by several times what they show, above all where many bands cross near an edge, as in a supercell."}, "notes": ["Each mass is that of one parabolic band with as many holes and the same conductivity or Seebeck coefficient.", "The values without an axis are for grains of all orientations side by side. In so low a symmetry the axes are the conductivity's principal ones, which are found anew at each doping and temperature.", "While one sign of carrier conducts, the coefficient depends on how the relaxation time changes with energy, and not on its length. The second set of values has scattering in proportion to the density of states, which in doped crystals missed measurements by more, nearly always falling short, and sometimes had the wrong sign.", "Doping only moves the Fermi level in the static crystal's bands, which is crude at 10²¹ per cm³. Phonon drag and polarons are left out, and whether the crystal can be so doped or so heated isn't calculated.", "The remaining notes are on the crystal's structure and ground state.", "The gap of a halide in r²SCAN is typically 25 to 35% too narrow, by our tests."], "caution": "Some of these results are doubtful; see the notes after them.", "values": {"net_doping_per_cm3": [1e+18, 1e+19, 1e+20, 1e+21], "seebeck_coefficient_microvolt_per_K": {"300 K": [826, 628, 430, 231], "600 K": [886, 688, 490, 291], "900 K": [904, 706, 508, 308]}, "seebeck_coefficient_with_scattering_by_density_of_states_microvolt_per_K": {"300 K": [815, 616, 418, 220], "600 K": [889, 690, 492, 295], "900 K": [911, 712, 514, 315]}, "seebeck_coefficient_by_axis_microvolt_per_K": {"best conducting": {"300 K": [825, 627, 428, 230], "600 K": [892, 694, 495, 297], "900 K": [913, 714, 516, 317]}, "second": {"300 K": [820, 622, 423, 224], "600 K": [876, 677, 479, 280], "900 K": [894, 696, 497, 298]}, "third": {"300 K": [847, 649, 450, 254], "600 K": [896, 697, 499, 300], "900 K": [905, 707, 508, 308]}}, "conductivity_over_relaxation_time_1e18_per_ohm_m_s": {"300 K": [0.00049, 0.0049, 0.049, 0.45], "600 K": [0.00027, 0.0027, 0.027, 0.26], "900 K": [0.00019, 0.0019, 0.019, 0.19]}, "conductivity_over_relaxation_time_by_axis_1e18_per_ohm_m_s": {"best conducting": {"300 K": [0.00064, 0.0064, 0.063, 0.59], "600 K": [0.00035, 0.0035, 0.035, 0.34], "900 K": [0.00026, 0.0026, 0.026, 0.26]}, "second": {"300 K": [0.00062, 0.0062, 0.061, 0.56], "600 K": [0.00031, 0.0031, 0.031, 0.3], "900 K": [0.00021, 0.0021, 0.021, 0.21]}, "third": {"300 K": [0.00022, 0.0022, 0.022, 0.21], "600 K": [0.00014, 0.0014, 0.014, 0.13], "900 K": [0.0001, 0.001, 0.01, 0.098]}}, "fermi_level_below_the_valence_band_top_eV": {"300 K": [-0.21, -0.15, -0.09, -0.03], "600 K": [-0.47, -0.35, -0.23, -0.11], "900 K": [-0.73, -0.55, -0.37, -0.19]}, "conductivity_mass_in_electron_masses": {"300 K": [57, 57, 58, 62], "600 K": [110, 110, 110, 110], "900 K": [150, 150, 150, 150]}, "seebeck_mass_in_electron_masses": {"300 K": [13, 13, 13, 12], "600 K": [10, 10, 10, 10], "900 K": [8.0, 8.0, 8.0, 7.8]}, "highest_power_factor_over_relaxation_time_1e10_W_per_m_K2_s": {"300 K": 2.4, "600 K": 2.2, "900 K": 1.8}, "doping_at_that_power_factor_per_cm3": {"300 K": 1e+21, "600 K": 1e+21, "900 K": 1e+21}, "seebeck_coefficient_at_that_power_factor_microvolt_per_K": {"300 K": 231, "600 K": 291, "900 K": 308}, "gap_of_these_bands_eV": 6.92}, "structure": {"cell": {"a": 5.906, "b": 7.764, "c": 9.513, "beta": 90.67}, "sites": [["Cs", "4e", 0.2289, 0.1567, 0.1811], ["C", "4e", 0.2397, 0.7062, 0.0645], ["O", "4e", 0.0689, 0.7076, 0.5818], ["F", "4e", 0.2659, 0.6282, 0.9324], ["F", "4e", 0.2746, 0.5668, 0.1582], ["F", "4e", 0.4504, 0.703, 0.5797]], "relaxed_in": "r²SCAN", "starting_structure": "a calculated one from the Materials Project"}, "ground_state": {"method": "r²SCAN", "program": "dft", "energy_above_hull_meV_per_atom": 0, "magnetic_order": "none"}, "notes_on_the_results": {"notes": ["The holes are so heavy that they may hop rather than move in bands, which the calculation assumes.", "The bands have a gap of 6.92 eV, against a gap of 6.92 eV without spin–orbit coupling.", "Within 0.3 eV of their top, the valence bands have maxima at the zone-boundary point k = (0.5, 0, 0) (one valley), at the zone-boundary point k = (0.5, 0, −0.5) (one valley), at the zone-boundary point k = (0.5, 0.5, −0.5) (one valley, shared by 2 bands, 0.05 eV lower), at the zone-boundary point k = (0, 0.5, 0.5) (one valley, shared by 2 bands, 0.09 eV lower) and further off at other points. Here k is in the reciprocal axes of the conventional cell. Valleys with a barrier of under 15 meV between them count as one. Where two bands cross, the interpolation can make the crossing look like a valley.", "The sums count the calculated bands' states within 1.2 eV of the band edges, with BoltzTraP2's limit on the Fermi function's argument (fd._FD_XMAX) set to 60. For the second set, our script finds the mean squared velocity at each energy in bins of 0.005 meV, on up to eight randomly shifted k-meshes.", "BoltzTraP2 interpolated the bands from 354 k-points that symmetry leaves distinct, and misses further points near the edges by about 1 meV. The crystal's lattice planes lie up to 9.5 Å apart, so each k-point near a band edge was put on a line of 12 across the zone, at right angles to those planes. As a check, the sums were repeated with lines of half as many, and with a Fourier series that is smoother from one line to the next, each time with other random shifts. That changes the given tables of Seebeck coefficients and conductivities by 4% or less, with a coefficient's size taken as at least 86 μV/K and at most 500.", "The highest power factor is sought among the dopings of 10¹⁷ to 10²¹ per cm³ that give the coefficient the carriers' own sign, and leave the Fermi level within 0.5 eV of the gap. At 300, 600 and 900 K it is still rising at one of those limits."]}, "run_times": {"this_property": ["r²SCAN+SOC single point with band energies, 3 runs (24 atoms, 24 k-points): from 35 s (bands at 41 k-points) to 63 s (bands at 81 k-points) on 16 vCPUs, summing to 2.2 min.", "r²SCAN+SOC single point with band energies (24 atoms, 24 k-points, bands at 246 k-points): 3.0 min on 16 vCPUs (Intel Xeon).", "BoltzTraP2, band interpolation and Boltzmann transport, 3 runs (24 atoms, 10 bands): from 25 s to 29 s (both of those: 354 irreducible k-points) on 4 vCPUs (AMD EPYC), summing to 81 s.", "BoltzTraP2, band interpolation and search for valleys (24 atoms, 10 bands, 114 irreducible k-points): 2 s on 4 vCPUs (Intel Xeon).", "Together these used 90 vCPU-minutes."]}}